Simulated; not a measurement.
{"material": "amorphous Y₂O₃", "defect": "Bi in place of Y", "method": "These results are calculated by density functional theory, in the hybrid HSE06 unless a key names another functional. The film is modelled by 6 periodic cells, with no surface, which were chosen from 12 for a low energy and a wide gap. First the learned potential PET-MAD-S 1.6 quenched them from the melt at about 600 K/ps, with springs to keep hot anions from pairing. r²SCAN then aged each by keeping whichever of over 100 local disturbances lowered it, and r²SCAN+rVV10 relaxed it to zero stress. Plain r²SCAN then relaxed its atoms once more. Each site is a random Y atom of a cell. The film only relaxes about the defect, and isn't melted or annealed with it, so an impurity that was there during growth may be bonded otherwise. Our plane-wave PAW DFT code relaxed each charge at fixed volume and spin, first in r²SCAN (500 eV) from distorted starts and from the neighbouring charges' structures, and then in HSE06 (450 eV) from the best of those, at the k-point (¼, ¼, ¼), with Γ too for the band edges. Spin–orbit coupling and zero-point motion are left out. Charged cells have Kumagai and Oba's correction, and vertical levels that of Gake et al., both in our own code, with the film's dielectric constants from perturbation theory in r²SCAN, at Γ in one to three of its cells.", "known_error": "In our tests, mostly on vacancies, H and main-group guests in oxides and nitrides, a site's thermodynamic level in HSE06 moved by 0.05 eV in VASP at the same structures (root mean square), by 0.2 in a cell four times as large, and by 0.2 with 60% more starts, which moved a mean of six sites by 0.1. Most hardly moved, and a few by 1 eV or more. Those starts moved HSE06's vertical levels by 0.4 eV, and formation energies in both HSE06 and r²SCAN by 0.2, apart from two sites in Si₃N₄. Where we compared them, HSE06's gaps of such cells lay from about 1.5 eV under measured ones (SiO₂ and AlN) to about 1 over (Nb₂O₅), so whether a level near an edge is in a real film's gap isn't settled.", "check_against_measurements": "In HSE06, eleven vertical levels in amorphous oxides were 0.9 eV from measured absorption, photoemission and detrapping energies (root mean square), which misses our bar of 0.6, though an absorption also has the attraction that these leave out. The error in a change was 1.2 eV, against 2.1 for predicting none. HSE06's thermodynamic levels in two silicate glasses failed against redox potentials in melts: under 80% of pairs were in order, and changes were worse than predicting none. A melt compensates each charge and these cells don't, and the errors follow the defect's charge, by about 1 eV for each unit.", "definitions": "A level is the Fermi level at which two relaxed charges are equal in energy, whatever barrier lies between them. A vertical level keeps the atoms of its first charge, and has no attraction between electron and hole. Each method's edges are its own highest filled and lowest empty levels of the same cell with nothing added. They can be tail states, and they and the film's own traps can lie on the miscoordinated atoms that a fast quench leaves. U is the level at which a charge gains an electron less that at which it loses one. It is given only at sites where every carrier is on or beside the defect, and the spin on the Bi changes in both steps with no bond between anions made or broken, so its mean needn't be the difference of the mean levels. A carrier counts as spread if under about half of it lies in a sphere of 15 atoms' volume. So small a cell can't hold a shallow, hydrogen-like state. A state with no unpaired electron is spin-restricted. Each method has its own state of each charge, which is the lowest that it found, except that one with a spread carrier has to be 0.7 eV lower to count, and one with a carrier trapped elsewhere 0.5 eV. Charges that weren't tried can be lower, as the film itself can trap further carriers. A bond is any contact within 0.45 Å of the covalent radii's sum that no third atom bridges at over 80°. Formation energies have the Fermi level at the method's own valence edge, and exchange atoms with rhombohedral Bi and hcp Y. They leave out what the glass itself gained, where undoing the defect shows a gain. If the Bi held all the change, its formal valence would be the charge plus 3. An atom's spin or share is that in its Voronoi cell.", "charges_tried": ["+2", "+1", "0", "−1"], "site": "5 of 6", "place_angstrom": [8.31, 6.74, 4.47], "bonds_of_the_Y_that_was_there_in_r2scan": "O at 2.19, O at 2.24, O at 2.24, O at 2.25, O at 2.26, O at 2.48 Å", "the_host_cells_atoms_by_number_of_bonds_in_r2scan": {"O": {"3": 5, "4": 52, "5": 5, "6": 1}, "Y": {"5": 7, "6": 26, "7": 9}}, "structure_before_relaxing_made_from_the_r2scan_host": {"lattice_angstrom": [[11.606, -0.071, -0.115], [-0.07, 11.748, 0.019], [-0.113, 0.019, 11.492]], "positions_angstrom": {"O1": [10.02, 11.46, 0.29], "O2": [5.83, 6.68, 4.53], "O3": [5.12, 6.99, 0.14], "O4": [5.86, 2.16, 5.34], "O5": [7.75, 8.79, 0.05], "O6": [5.95, 8.96, 6.65], "O7": [10.16, 11.5, 8.87], "O8": [7.33, 9.49, 8.81], "O9": [3.07, 3.75, 8.38], "O10": [5.1, 6.6, 9.06], "O11": [9.35, 2.87, 2.49], "O12": [8.07, 8.99, 4.51], "O13": [7.64, 5.45, 11.16], "O14": [9.3, 3.18, 8.11], "O15": [1.24, 4.76, 2.59], "O16": [7.51, 0.63, 9.1], "O17": [7.93, 6.79, 2.24], "O18": [1.16, 11.25, 11.47], "O19": [6.03, 9.17, 2.44], "O20": [0.23, 3.73, 6.17], "O21": [3.71, 4.1, 11.32], "O22": [0.75, 6.33, 7.71], "O23": [4.55, 1.02, 8.85], "O24": [3.56, 6.6, 2.32], "O25": [1.36, 7.39, 4.32], "O26": [1.28, 2.33, 0.4], "O27": [5.48, 4.69, 6.63], "O28": [10.47, 6.17, 4.54], "O29": [8.05, 6.95, 6.63], "O30": [3.5, 7.1, 6.79], "O31": [1.9, 6.81, 10.3], "O32": [2.93, 2.12, 5.91], "O33": [4.46, 9.83, 8.83], "O34": [0.55, 2.98, 9.22], "O35": [1.55, 0.53, 8.9], "O36": [5.76, 4.65, 2.21], "O37": [11.71, 2.28, 3.41], "O38": [7.71, 11.38, 6.36], "O39": [3.32, 11.13, 2.91], "O40": [9.93, 2.49, 11.21], "O41": [8.01, 4.54, 4.17], "O42": [1.34, 8.44, 1.75], "O43": [7.36, 2.76, 0.34], "O44": [10.38, 8.77, 10.64], "O45": [3.64, 4.59, 4.29], "O46": [10.52, 8.72, 7.36], "O47": [6.99, 11.58, 0.38], "O48": [9.33, 1.84, 5.33], "O49": [1.23, 9.65, 5.9], "O50": [4.47, 11.13, 6.07], "O51": [4.02, 9.57, 11.51], "O52": [10.23, 5.37, 1.35], "O53": [5.89, 11.7, 3.49], "O54": [3.1, 2.28, 2.96], "O55": [11.45, 0.51, 6.31], "O56": [3.75, 8.88, 4.64], "O57": [10.14, 8.36, 1.98], "O58": [1.7, 9.36, 8.74], "O59": [6.21, 3.4, 9.33], "O60": [-1.37, 5.92, 9.82], "O61": [0.49, 11.15, 2.89], "O62": [3.98, 0.79, 0.1], "O63": [8.89, 11.62, 3.09], "Y64": [11.05, 4.48, 8.16], "Y65": [1.29, 2.04, 7.31], "Y66": [5.9, 6.76, 6.98], "Y67": [10.87, 0.44, 4.15], "Y68": [3.0, 7.7, 0.5], "Y69": [3.5, 4.34, 1.99], "Y70": [5.75, 9.66, 4.62], "Y71": [9.14, 1.1, 7.5], "Y72": [5.92, 11.11, 7.82], "Y73": [2.93, 10.94, 10.0], "Y74": [8.73, 1.19, 1.16], "Y75": [2.66, 2.59, 10.25], "Y76": [5.09, 10.95, 1.5], "Y77": [8.31, 9.07, 6.86], "Y78": [11.31, 3.44, 1.38], "Y79": [1.81, 3.44, 4.46], "Y80": [5.71, 8.55, 10.22], "Y81": [5.97, 1.46, 10.52], "Y82": [1.9, 9.57, 3.72], "Y83": [8.55, 10.51, 10.28], "Y84": [10.03, 3.69, 4.56], "Y85": [9.22, 7.06, 0.11], "Y86": [4.16, 0.9, 4.5], "Y87": [3.44, 6.72, 4.57], "Y88": [11.41, 0.99, 10.36], "Y89": [11.44, 9.84, 0.88], "Y90": [5.53, 5.09, 10.64], "Y91": [0.03, 6.72, 2.7], "Y92": [8.25, 9.46, 2.32], "Y93": [2.88, 5.96, 8.52], "Y94": [5.84, 4.29, 4.56], "Y95": [0.21, 10.6, 7.73], "Y96": [4.86, 2.85, 7.46], "Y97": [8.44, 3.7, 10.05], "Y98": [0.1, 7.53, 6.05], "Y99": [5.78, 7.0, 2.2], "Y100": [7.98, 4.49, 1.81], "Y101": [2.11, 0.73, 1.7], "Y102": [7.55, 0.89, 4.58], "Y103": [3.33, 9.3, 6.91], "Y104": [0.04, 7.68, 9.42], "Bi105": [8.31, 6.74, 4.47]}}, "gap_in_hse06_ev": 5.01, "gap_in_r2scan_ev": 3.98, "levels": [{"charges": "+2/+1", "above_valence_edge_in_hse06_ev": 2.1, "below_conduction_edge_in_hse06_ev": 2.91, "above_valence_edge_in_r2scan_ev": 1.26}, {"charges": "+1/0", "above_valence_edge_in_hse06_ev": 1.74, "below_conduction_edge_in_hse06_ev": 3.27, "above_valence_edge_in_r2scan_ev": 1.05}, {"charges": "0/−1", "above_valence_edge_in_hse06_ev": 4.11, "below_conduction_edge_in_hse06_ev": 0.9, "above_valence_edge_in_r2scan_ev": 3.29}, {"charges": "+2/0", "above_valence_edge_in_hse06_ev": 1.92, "below_conduction_edge_in_hse06_ev": 3.09, "above_valence_edge_in_r2scan_ev": 1.16}], "vertical_levels": [{"from_charge": "+2", "to_charge": "+1", "above_valence_edge_in_hse06_ev": 3.55, "below_conduction_edge_in_hse06_ev": 1.46}, {"from_charge": "+1", "to_charge": "+2", "above_valence_edge_in_hse06_ev": 0.73, "below_conduction_edge_in_hse06_ev": 4.28}, {"from_charge": "+1", "to_charge": "0", "above_valence_edge_in_hse06_ev": 2.9, "below_conduction_edge_in_hse06_ev": 2.11}, {"from_charge": "0", "to_charge": "+1", "above_valence_edge_in_hse06_ev": 0.69, "below_conduction_edge_in_hse06_ev": 4.32}, {"from_charge": "−1", "to_charge": "0", "above_valence_edge_in_hse06_ev": 2.23, "below_conduction_edge_in_hse06_ev": 2.78}], "u_by_charge_in_hse06_ev": {"+1": -0.37, "0": 2.37}, "states_in_hse06": [{"charge": "+2", "unpaired_electrons": 0, "lowest_of_the_charges_tried_at_fermi_levels": "below 1.92 eV", "formation_energy_in_r2scan_ev": 4.5, "correction_included_in_hse06_ev": 0.47, "bonds_of_the_added_Bi": "O at 2.05, O at 2.07, O at 2.09, O at 2.09, O at 2.10, O at 2.29 Å", "unpaired_electrons_tried_in_either_method": [0], "starts": {"HSE06": 1, "r²SCAN": 12}, "largest_force_ev_per_angstrom": 0.019, "relaxed_positions_of_atoms_that_moved_over_0.15_angstrom": {"O12": [8.15, 8.84, 4.48], "O17": [7.95, 6.81, 2.42], "O28": [10.28, 6.39, 4.51], "O29": [8.11, 6.87, 6.52], "O41": [8.04, 4.68, 4.25], "Y85": [9.31, 7.04, -0.02]}}, {"charge": "+1", "unpaired_electrons": 1, "carriers": "on or beside the defect", "formation_energy_in_r2scan_ev": 5.76, "correction_included_in_hse06_ev": 0.15, "bonds_of_the_added_Bi": "O at 2.16, O at 2.19, O at 2.20, O at 2.23, O at 2.25, O at 2.52 Å", "atoms_with_most_spin": [{"atom": "Bi105", "spin": 0.18}, {"atom": "O29", "spin": 0.17, "from_the_added_atom_angstrom": 2.2, "bonds": "Bi at 2.16, Y at 2.22, Y at 2.25 Å"}, {"atom": "O12", "spin": 0.16, "from_the_added_atom_angstrom": 2.2, "bonds": "Bi at 2.25, Y at 2.30, Y at 2.38, Y at 2.49 Å"}, {"atom": "O17", "spin": 0.16, "from_the_added_atom_angstrom": 2.2, "bonds": "Y at 2.19, Bi at 2.23, Y at 2.37, Y at 2.61, Y at 2.68 Å"}], "unpaired_electrons_tried_in_either_method": [1], "starts": {"HSE06": 1, "r²SCAN": 12}, "largest_force_ev_per_angstrom": 0.013}, {"charge": "0", "unpaired_electrons": 0, "carriers": "on or beside the defect", "lowest_of_the_charges_tried_at_fermi_levels": "above 1.92 eV and below 4.11 eV", "formation_energy_in_r2scan_ev": 6.81, "bonds_of_the_added_Bi": "O at 2.23, O at 2.25, O at 2.31, O at 2.40, O at 2.45 Å", "unpaired_electrons_tried_in_either_method": [0, 2], "starts": {"HSE06": 1, "r²SCAN": 21}, "largest_force_ev_per_angstrom": 0.035, "relaxed_positions_of_atoms_that_moved_over_0.15_angstrom": {"O12": [8.03, 9.18, 4.54]}}, {"charge": "−1", "unpaired_electrons": 1, "carriers": "on or beside the defect", "lowest_of_the_charges_tried_at_fermi_levels": "above 4.11 eV", "formation_energy_in_r2scan_ev": 10.1, "correction_included_in_hse06_ev": 0.0, "bonds_of_the_added_Bi": "O at 2.21, O at 2.31, O at 2.45, O at 2.46 Å", "atoms_with_most_spin": [{"atom": "Bi105", "spin": 0.49}], "other_minima": [{"uncorrected_energy_over_this_in_hse06_ev": 0.11, "unpaired_electrons": 1}], "unpaired_electrons_tried_in_either_method": [1], "starts": {"HSE06": 2, "r²SCAN": 18}, "largest_force_ev_per_angstrom": 0.02, "relaxed_positions_of_atoms_that_moved_over_0.15_angstrom": {"O4": [5.71, 2.23, 5.42], "O5": [7.57, 8.9, 0.07], "O9": [3.44, 4.01, 8.64], "O11": [9.89, 3.54, 1.97], "O12": [7.94, 9.23, 4.46], "O14": [9.38, 3.04, 8.02], "O15": [1.23, 4.68, 2.44], "O17": [7.96, 6.52, 2.18], "O18": [1.11, 11.35, 11.69], "O20": [0.3, 3.41, 6.12], "O21": [4.09, 3.75, 11.44], "O22": [0.67, 6.27, 7.92], "O23": [4.66, 1.22, 8.78], "O26": [1.38, 2.41, 0.3], "O27": [5.88, 4.72, 6.62], "O28": [10.7, 5.65, 4.51], "O31": [2.0, 6.35, 10.59], "O34": [0.8, 2.73, 9.02], "O35": [1.57, 0.19, 8.89], "O37": [11.81, 1.88, 3.48], "O38": [7.6, 11.5, 6.38], "O39": [3.15, 11.24, 2.92], "O40": [10.06, 2.42, 10.99], "O41": [7.84, 3.39, 3.79], "O43": [7.52, 2.73, 0.29], "O44": [10.23, 8.67, 10.62], "O46": [10.36, 8.73, 7.11], "O47": [7.09, 11.65, 0.59], "O48": [9.45, 1.72, 5.33], "O49": [1.33, 9.46, 6.23], "O52": [11.06, 6.25, 0.61], "O55": [11.31, 0.13, 6.46], "O57": [9.8, 8.67, 1.99], "O58": [1.39, 9.02, 9.5], "O59": [6.38, 3.42, 9.3], "O60": [-1.13, 5.11, 9.95], "O61": [0.33, 10.94, 3.01], "O62": [4.14, 0.66, -0.09], "O63": [8.85, 11.95, 3.06], "Y64": [11.22, 4.17, 7.96], "Y65": [1.26, 1.59, 7.19], "Y67": [10.76, 0.2, 4.31], "Y73": [2.78, 10.72, 10.22], "Y74": [9.0, 1.37, 1.13], "Y75": [2.89, 2.47, 10.22], "Y76": [4.95, 11.05, 1.52], "Y77": [8.22, 9.21, 6.83], "Y78": [11.46, 4.01, 0.44], "Y84": [10.12, 3.48, 4.21], "Y85": [9.02, 7.27, 0.36], "Y91": [0.2, 6.58, 2.75], "Y92": [8.06, 9.96, 2.22], "Y95": [0.13, 10.24, 8.06], "Y96": [5.03, 3.0, 7.52], "Y97": [8.56, 3.71, 9.92], "Y100": [7.8, 4.36, 1.74], "Y101": [1.69, 0.88, 1.99], "Y102": [7.49, 1.22, 4.55], "Y104": [0.01, 7.12, 10.04], "Bi105": [8.68, 7.04, 4.48]}}]}